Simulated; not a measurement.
{"formula": "Ge4Te3Se", "space_group": "P2/c", "property": "large polarons", "method": {"name": "r²SCAN+rVV10, by Fröhlich's model and Feynman's solution of it, from the band masses, the Born charges and the vibrations at Γ, with the response to a field in r²SCAN", "program": "dft", "known_error": "In our tests on six simple semiconductors and halides, the electrons' coupling lay within 20% of the value that follows from measurements in five (listed by Devreese, arXiv:cond-mat/0004497) and was half of it in CuCl (whose measured phonon we took from memory), and holes, edges of d or f bands and compounds of Pb, Bi or Po weren't tested."}, "notes": ["Spin–orbit coupling is left out. Where an edge is made of the levels of Te or Se, other than s levels, it can change that carrier's mass severalfold, and the other values change with the mass.", "Masses are in electron masses, at the polar phonons' energy from each band edge, and α is the Fröhlich coupling. The model leaves out short-range forces, which can trap a carrier whatever its α.", "Here k is in the reciprocal vectors of the cell that is given."], "caution": "Some of these results are doubtful; see the notes after them.", "structure": {"cell": {"a": 7.178, "b": 8.523, "c": 7.197, "beta": 109.95}, "sites": [["Ge", "4g", 0.2473, 0.1483, 0.4917], ["Ge", "4g", 0.2679, 0.3413, 0.0157], ["Te", "2e", 0, 0.3722, 0.25], ["Te", "2e", 0, 0.8774, 0.25], ["Te", "2f", 0.5, 0.6231, 0.25], ["Se", "2f", 0.5, 0.1377, 0.25]], "relaxed_in": "r²SCAN+rVV10", "starting_structure": "a calculated one from the Alexandria database"}, "values": {"electron_frohlich_coupling": null, "electron_polaron_binding_meV": null, "electron_polaron_mass_m_e": null, "hole_frohlich_coupling": null, "hole_polaron_binding_meV": null, "hole_polaron_mass_m_e": null, "mean_longitudinal_polar_phonon_meV": null}, "ground_state": {"method": "r²SCAN+rVV10", "program": "dft", "energy_above_hull_meV_per_atom": 60, "magnetic_order": "none"}, "notes_on_the_results": {"notes": ["A vibration at Γ is imaginary, at 98i cm⁻¹, so the crystal would distort. That vibration's kinetic energy is 60% Ge, 21% Te and 19% Se.", "ε∞ is 50.69. What follows is for the undistorted crystal, and leaves out any vibration that stays imaginary with the long wave's own field. By the others, 1/ε∞ − 1/ε₀, as a mean over directions, is 0.0260. The longitudinal polar modes that screen most lie between 4 and 20 meV. One mean stands for them only roughly. Of all this, only ε∞ counts as a value.", "Electrons, at Γ: the conductivity mass is 0.065, and α uses ⟨√m⟩² = 0.13. Summed over the polar modes, α is 0.33, and with a mean phonon of 12 meV the length √(ħ/2mω) is 49.0 Å. The polaron is bound by 3.9 meV, and its mass is 0.072. With the band's anisotropy, the coupling is taken to add to the polaron's mass as α = 0.62 would in a round band. By direction and band, the masses run from about 0.022 to 0.85 or more, so one mass stands for them only roughly. None of these numbers for the electrons counts as a value, since the crystal would distort, and since in r²SCAN+rVV10 another valley at a point near k = (0.4, 0.01, −0.49), or a flat stretch of the band, lies within 0.05 eV of their edge, and the model leaves that out.", "Holes, at a point near k = (0.42, 0, −0.41): the conductivity mass is 0.065, and α uses ⟨√m⟩² = 0.075. Summed over the polar modes, α is 0.26, and with a mean phonon of 11 meV the length √(ħ/2mω) is 67.1 Å. The polaron is bound by 3.0 meV, and its mass is 0.069. With the band's anisotropy, the coupling is taken to add to the polaron's mass as α = 0.30 would in a round band. By direction and band, the masses run from about 0.043 to 0.25 or more, so one mass stands for them only roughly. Another valley at Γ, 0.13 eV further from the gap, is left out. None of these numbers for the holes counts as a value, since the crystal would distort.", "With so narrow a calculated gap, ε∞ and a light band's mass can be far off, and the polarons' values with them.", "The remaining notes are on the crystal's structure and ground state.", "In r²SCAN+rVV10, a gap as narrow as this crystal's is often half the real one, or less."]}, "run_times": {"this_property": ["r²SCAN+rVV10 finite-difference Γ-point phonons with their ground state (16 atoms, 120 k-points): 9.5 min on 16 vCPUs (Intel Xeon 6975P-C).", "r²SCAN DFPT permittivity and Born charges with their ground state (16 atoms, 120 k-points, further k-points of its own for the field's response): 9.6 min on 16 vCPUs (AMD EPYC).", "r²SCAN+rVV10 single point with band energies, 9 runs (16 atoms, 60 k-points): from 7 s (bands at 5 k-points) to 37 s (bands at 197 k-points) on 16 vCPUs (AMD EPYC), summing to 2.1 min.", "Together these used 5.6 vCPU-hours."]}}